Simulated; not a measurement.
{"material": "amorphous SiO₂/largely crystalline HfO₂ with an oxide layer of 75% Ta and 25% V", "family": "dipole layers between amorphous silica and largely crystalline hafnia", "design": {"dopant": "Ta", "codopant": "V", "share": 25}, "added_cations_1e14_per_cm2": {"Ta": 5.44, "V": 1.81}, "method": "Learned potentials made this structure. NEP89 quenched the two films, and PET-MAD relaxed them, and then, with every mass set to 25 u, melted the middle of the stack at 5000 K, held it at 3200 K for 4.5 ps, cooled it to 1400 K in 9 ps and then to 100 K, and relaxed it. r²SCAN at 500 eV (PAW, Γ point, dipole correction) then relaxed it for up to 12 steps, towards 0.12 eV/Å. Atoms tagged 0 stayed where the potentials put them, and those tagged 2 moved as one body. The undoped stacks' and crystalline oxides' values were calculated beforehand in the DFT code, with the same PAW files. A threshold shift is the vacuum step of a blank, which is the same stack with a layer of HfO₂, less this stack's.", "check_against_measurements": "This method missed its check: for six elements, differences between mean shifts were 0.32 V off, where 0.25 was allowed and predicting no change gives 0.44. That supports a large change's direction, and not its size. The other quantities are unchecked. No measured shift was compared for V.", "limits": "There is no silicon channel, gate metal or fixed charge, and the layer was put at the interface by hand. The potentials have no explicit long-range electrostatics. PET-MAD's energies favour large dipoles more than r²SCAN's do, so it probably exaggerates differences between layers. The slab's free faces can set its gap. The melt's height is fixed by an assumed volume for each oxide, which the added thickness mostly repeats.", "note": "This is one small glass. Its step scatters from glass to glass by 0.6 to 1.2 V, depending on the layer, so only the mean of many is a prediction. A state's shares are as the DFT code divides it among the atoms, and another division would give other shares.", "zero_of_the_shifts": "The blank only adds HfO₂ to HfO₂, which should shift nothing, yet its vacuum step lies 0.26 ± 0.05 V from that of the stack with no layer, for an unknown cause. So the zero of these shifts is unsure by about that much, and those from the blank were mostly more negative than the measured ones. This layer's mean shift is negative from the blank and positive from the stack with no layer, so the calculation doesn't show which way it moves a threshold.", "threshold_shift_of_all_cells_V": {"mean": -0.199, "standard_error": 0.051, "cells": 126, "mean_from_the_stack_with_no_layer": 0.058}, "r2SCAN": {"vacuum_step_hafnia_less_silica_eV": -1.015, "slab_gap_eV": 2.003, "highest_filled_state_shares": {"O": 0.94, "Si": 0.0, "Hf": 0.05, "Ta": 0.0, "V": 0.0}, "lowest_empty_state_shares": {"O": 0.27, "Si": 0.0, "Hf": 0.03, "Ta": 0.01, "V": 0.69}, "threshold_shift_V": -0.604, "largest_force_left_eV_per_angstrom": 0.148, "dopants": {"Ta": {"effective_coordination_number": 5.41, "oxygen_bond_angstrom": 1.972, "share_of_its_oxygens_on_Si": 0.46, "share_of_its_oxygens_on_Hf": 0.57}, "V": {"effective_coordination_number": 3.93, "oxygen_bond_angstrom": 1.704, "share_of_its_oxygens_on_Si": 0.0, "share_of_its_oxygens_on_Hf": 0.71}}, "Si_O_Si_bridges": 40, "oxygens_on_one_Si": 17, "O_O_bonds": 0}, "structure_from_the_learned_potentials": {"cell_angstrom": [10.5, 10.5, 30.0], "elements": "O O O O O O Si Si O Si Si O Si Si O O O Si O O O O O Si O Si O O O O O O Si O O Si Si Si O Si O O O O Si O O O Si O O Si Si Si O Si O O O Si O Si O O O Si O O O Si O O O Hf O Hf O O Hf O O O O O Hf Hf O O O O O O Hf O Hf O O O O Hf O O O O O O Hf Hf Hf Hf O O Hf O O O Hf Hf O O O Hf O O O Hf Hf Hf O Hf O O O Hf Hf O O Hf O O O O O Hf O Ta O O O O O Ta Ta O Ta O O V O O O O Ta O Ta O O O O O O V", "tags": "0100101101011100000011111000011001011101100101010000111000100011111111112112211222121222121121121111222111121211222221222121222221211211121121111111111111111111111111111111", "positions_angstrom": [[6.141, 8.973, 7.482], [0.177, 1.632, 11.608], [9.391, 1.949, 9.242], [10.166, 5.298, 6.436], [0.883, 7.769, 10.085], [6.963, 2.756, 8.595], [0.082, 2.566, 10.246], [5.58, 3.593, 18.314], [1.742, 6.793, 5.664], [4.781, 8.703, 10.564], [8.683, 5.002, 7.042], [8.378, 0.378, 11.263], [10.078, 1.523, 13.144], [4.148, 8.208, 13.408], [5.403, 3.307, 6.637], [3.148, 7.397, 7.841], [1.824, 9.548, 8.165], [3.17, 6.574, 6.436], [3.683, 3.306, 8.615], [4.172, 9.455, 9.231], [6.106, 9.533, 10.972], [0.724, 2.318, 14.073], [9.233, 6.352, 10.68], [6.561, 3.203, 10.142], [5.049, 7.094, 10.378], [0.199, 6.823, 6.186], [8.494, 9.266, 6.758], [4.538, 7.1, 5.708], [6.724, 8.22, 5.187], [6.164, 1.776, 10.776], [0.303, 4.916, 14.596], [7.877, 6.436, 6.821], [0.592, 8.653, 8.752], [2.992, 2.902, 11.43], [10.077, 9.801, 9.236], [8.996, 0.396, 9.728], [10.479, 7.22, 11.33], [7.575, 3.107, 14.321], [7.638, 0.006, 8.996], [9.02, 4.828, 10.201], [4.38, 2.894, 14.504], [3.407, 5.007, 6.688], [8.854, 4.558, 8.616], [0.872, 6.467, 12.44], [5.357, 8.448, 6.125], [1.454, 2.767, 9.44], [4.016, 9.436, 6.467], [8.04, 8.652, 14.125], [8.147, 7.855, 5.976], [7.968, 3.675, 6.357], [6.979, 1.038, 6.649], [7.304, 10.127, 7.47], [6.74, 0.439, 11.478], [4.688, 5.567, 9.999], [0.02, 7.977, 14.569], [4.506, 4.257, 7.603], [0.11, 7.644, 7.588], [5.345, 5.358, 8.517], [7.81, 3.972, 10.831], [3.329, 9.028, 7.916], [9.567, 7.525, 5.208], [6.842, 2.643, 6.985], [10.32, 4.065, 10.774], [9.964, 0.006, 13.69], [3.849, 8.72, 11.902], [9.544, 8.93, 13.621], [3.087, 5.19, 10.13], [3.165, 4.878, 13.537], [5.393, 4.253, 10.68], [2.799, 3.551, 9.952], [9.758, 8.464, 12.086], [7.195, 10.138, 16.668], [10.364, 3.616, 24.811], [6.58, 7.909, 15.215], [4.732, 9.781, 18.84], [10.362, 10.306, 23.286], [5.113, 9.188, 22.998], [5.284, 3.771, 19.93], [5.104, 5.83, 20.274], [5.112, 6.466, 22.799], [5.113, 3.937, 22.989], [6.861, 3.617, 24.809], [3.355, 10.259, 21.202], [8.612, 9.192, 22.993], [5.408, 1.884, 20.681], [6.862, 5.055, 23.279], [10.365, 6.422, 24.751], [10.36, 1.173, 24.763], [6.882, 5.346, 21.234], [1.612, 9.187, 22.994], [10.369, 5.595, 21.003], [3.362, 5.079, 21.212], [1.612, 7.714, 24.383], [5.169, 6.906, 13.61], [8.247, 6.756, 20.712], [8.613, 3.942, 22.997], [6.559, 10.444, 21.096], [10.272, 2.502, 20.138], [5.998, 5.322, 18.291], [2.677, 2.852, 13.343], [5.12, 1.216, 22.802], [8.612, 6.469, 22.797], [3.36, 8.862, 24.813], [1.564, 0.217, 18.887], [8.782, 8.43, 19.761], [3.698, 7.538, 20.74], [10.098, 4.351, 19.382], [1.612, 2.468, 24.388], [8.518, 9.065, 17.965], [5.112, 7.716, 24.386], [4.173, 5.316, 15.957], [3.493, 6.074, 18.756], [10.365, 5.053, 23.28], [3.363, 6.42, 24.755], [1.617, 6.464, 22.797], [10.361, 8.864, 24.81], [3.362, 10.301, 23.285], [8.745, 1.184, 20.654], [6.862, 6.423, 24.754], [6.863, 8.865, 24.812], [8.614, 1.221, 22.802], [1.802, 1.104, 20.715], [1.614, 3.934, 22.993], [8.704, 2.366, 13.39], [3.364, 3.614, 24.81], [3.364, 5.052, 23.28], [8.612, 7.719, 24.381], [5.114, 2.469, 24.384], [3.365, 1.172, 24.754], [7.689, 5.377, 17.09], [1.609, 1.214, 22.805], [6.326, 7.577, 20.25], [1.292, 7.999, 19.393], [6.863, 10.307, 23.287], [4.992, 9.025, 20.717], [10.402, 0.095, 21.229], [7.882, 7.482, 16.875], [8.613, 2.468, 24.388], [7.31, 2.484, 20.877], [9.67, 4.474, 17.337], [6.867, 1.174, 24.762], [6.77, 1.928, 15.215], [3.339, 2.221, 20.555], [2.017, 6.326, 20.479], [8.403, 0.593, 18.705], [4.934, 4.992, 14.339], [4.076, 3.544, 17.655], [5.057, 9.28, 14.267], [1.409, 4.938, 18.965], [8.41, 4.128, 15.268], [10.375, 9.191, 17.329], [1.283, 6.594, 14.374], [7.483, 1.458, 17.173], [6.304, 0.688, 13.019], [2.814, 4.975, 17.361], [6.553, 5.924, 15.404], [5.902, 1.814, 18.558], [4.335, 9.524, 17.22], [1.518, 3.54, 16.626], [3.398, 0.915, 13.496], [2.669, 8.996, 17.106], [1.836, 6.249, 16.209], [5.012, 0.947, 14.392], [5.179, 8.191, 16.731], [10.349, 3.51, 15.793], [6.96, 3.429, 17.312], [4.57, 0.444, 16.232], [6.447, 3.986, 13.571], [2.767, 7.79, 14.088], [9.194, 1.94, 16.483], [8.529, 5.652, 19.081], [1.331, 9.192, 18.225]]}, "structure_after_r2SCAN": {"cell_angstrom": [10.5, 10.5, 30.0], "elements": "O O O O O O Si Si O Si Si O Si Si O O O Si O O O O O Si O Si O O O O O O Si O O Si Si Si O Si O O O O Si O O O Si O O Si Si Si O Si O O O Si O Si O O O Si O O O Si O O O Hf O Hf O O Hf O O O O O Hf Hf O O O O O O Hf O Hf O O O O Hf O O O O O O Hf Hf Hf Hf O O Hf O O O Hf Hf O O O Hf O O O Hf Hf Hf O Hf O O O Hf Hf O O Hf O O O O O Hf O Ta O O O O O Ta Ta O Ta O O V O O O O Ta O Ta O O O O O O V", "tags": "0100101101011100000011111000011001011101100101010000111000100011111111112112211222121222121121121111222111121211222221222121222221211211121121111111111111111111111111111111", "positions_angstrom": [[6.141, 8.973, 7.482], [0.265, 1.527, 11.526], [9.391, 1.949, 9.242], [10.166, 5.298, 6.436], [0.984, 7.732, 10.01], [6.963, 2.756, 8.595], [0.101, 2.533, 10.237], [5.926, 3.731, 18.083], [1.742, 6.793, 5.664], [4.814, 8.729, 10.548], [8.683, 5.002, 7.042], [8.395, 0.371, 11.254], [10.216, 1.396, 13.08], [4.289, 8.341, 13.381], [5.403, 3.307, 6.637], [3.148, 7.397, 7.841], [1.824, 9.548, 8.165], [3.17, 6.574, 6.436], [3.683, 3.306, 8.615], [4.172, 9.455, 9.231], [6.151, 9.542, 10.944], [0.82, 2.138, 14.053], [9.31, 6.329, 10.622], [6.537, 3.222, 10.13], [5.056, 7.114, 10.377], [0.199, 6.823, 6.186], [8.494, 9.266, 6.758], [4.538, 7.1, 5.708], [6.724, 8.22, 5.187], [6.166, 1.785, 10.75], [1.039, 4.521, 14.196], [7.877, 6.436, 6.821], [0.592, 8.653, 8.752], [2.87, 3.089, 11.464], [10.077, 9.801, 9.236], [9.002, 0.396, 9.724], [10.592, 7.154, 11.234], [7.835, 3.176, 14.153], [7.638, 0.006, 8.996], [9.023, 4.806, 10.198], [4.527, 3.152, 14.341], [3.407, 5.007, 6.688], [8.854, 4.558, 8.616], [1.034, 6.362, 12.261], [5.357, 8.448, 6.125], [1.434, 2.838, 9.393], [4.016, 9.436, 6.467], [8.233, 8.635, 13.983], [8.147, 7.855, 5.976], [7.968, 3.675, 6.357], [6.979, 1.038, 6.649], [7.304, 10.127, 7.47], [6.763, 0.455, 11.451], [4.677, 5.593, 9.987], [0.203, 7.755, 14.388], [4.506, 4.257, 7.603], [0.11, 7.644, 7.588], [5.345, 5.358, 8.517], [7.761, 4.026, 10.811], [3.329, 9.028, 7.916], [9.567, 7.525, 5.208], [6.842, 2.643, 6.985], [10.266, 3.992, 10.824], [10.16, -0.119, 13.625], [3.903, 8.831, 11.888], [9.764, 8.807, 13.528], [3.07, 5.257, 10.044], [3.378, 5.205, 13.418], [5.347, 4.259, 10.678], [2.766, 3.62, 9.929], [9.918, 8.417, 11.974], [7.425, 10.216, 16.441], [10.7, 3.779, 24.561], [6.757, 8.038, 15.084], [4.922, 9.978, 18.66], [10.699, 10.47, 23.036], [5.449, 9.351, 22.749], [5.605, 3.907, 19.688], [5.433, 5.982, 19.982], [5.448, 6.629, 22.549], [5.45, 4.1, 22.739], [7.197, 3.78, 24.559], [3.685, 10.402, 20.961], [8.949, 9.355, 22.743], [5.701, 2.033, 20.468], [7.199, 5.218, 23.03], [10.701, 6.586, 24.501], [10.697, 1.336, 24.513], [7.207, 5.519, 20.976], [1.948, 9.35, 22.744], [10.665, 5.749, 20.748], [3.705, 5.237, 20.967], [1.948, 7.877, 24.133], [5.385, 7.094, 13.497], [8.598, 6.888, 20.463], [8.95, 4.105, 22.747], [6.879, 10.579, 20.846], [10.461, 2.664, 19.836], [6.317, 5.453, 18.031], [2.653, 3.182, 13.391], [5.457, 1.379, 22.552], [8.949, 6.632, 22.547], [3.696, 9.026, 24.563], [1.834, 0.32, 18.626], [9.112, 8.575, 19.537], [4.024, 7.681, 20.449], [10.395, 4.502, 19.125], [1.949, 2.631, 24.138], [8.786, 9.169, 17.743], [5.448, 7.879, 24.136], [4.443, 5.463, 15.809], [3.792, 6.151, 18.509], [10.701, 5.216, 23.03], [3.7, 6.583, 24.505], [1.953, 6.627, 22.547], [10.697, 9.027, 24.56], [3.699, 10.464, 23.035], [9.036, 1.324, 20.414], [7.198, 6.586, 24.504], [7.199, 9.028, 24.562], [8.95, 1.384, 22.552], [2.159, 1.189, 20.46], [1.951, 4.098, 22.743], [8.837, 2.26, 13.243], [3.7, 3.777, 24.56], [3.7, 5.216, 23.03], [8.948, 7.882, 24.132], [5.45, 2.632, 24.134], [3.702, 1.335, 24.504], [8.038, 5.503, 16.851], [1.945, 1.377, 22.555], [6.653, 7.73, 19.954], [1.587, 8.1, 19.122], [7.199, 10.47, 23.037], [5.331, 9.148, 20.486], [10.729, 0.283, 20.978], [8.145, 7.582, 16.676], [8.949, 2.632, 24.138], [7.594, 2.618, 20.672], [10.014, 4.604, 17.072], [7.203, 1.337, 24.512], [6.97, 2.095, 15.109], [3.631, 2.386, 20.325], [2.348, 6.456, 20.23], [8.664, 0.673, 18.478], [5.211, 5.153, 14.196], [4.43, 3.609, 17.406], [5.122, 9.415, 14.285], [1.733, 5.015, 18.766], [8.812, 4.198, 14.989], [10.625, 9.292, 17.064], [1.628, 6.471, 14.139], [7.707, 1.528, 16.984], [6.339, 0.738, 12.984], [3.093, 4.98, 17.192], [6.823, 6.024, 15.201], [6.215, 1.919, 18.331], [4.582, 9.656, 17.047], [1.803, 3.44, 16.541], [3.419, 1.166, 13.535], [2.936, 9.085, 16.847], [2.001, 6.114, 16.012], [5.064, 1.187, 14.313], [5.487, 8.309, 16.708], [10.659, 3.427, 15.655], [7.354, 3.55, 17.169], [4.776, 0.654, 16.152], [6.699, 4.078, 13.443], [2.918, 7.857, 14.042], [9.479, 1.992, 16.303], [8.844, 5.803, 18.814], [1.591, 9.3, 17.954]]}, "run_times": ["melt and quench of 2 cells with the learned potential PET-MAD, 64 runs (172 atoms): 2,149 to 5,078 s each on 4 vCPUs (AMD EPYC, Intel Xeon).", "r²SCAN relaxation, 128 runs (172 atoms): 144 to 738 s each on 16 vCPUs (AMD EPYC, Intel Xeon).", "HSE06 single point, 4 runs (172 atoms): 580 to 1,245 s each on 16 vCPUs (AMD EPYC, Intel Xeon)."]}